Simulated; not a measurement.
{"formula": "NaV5S8", "space_group": "Cm", "property": "effective masses", "method": {"name": "r²SCAN without spin–orbit coupling or phonons, as the bare bands' conductivity masses, averaged over each edge's carriers at 300 K", "program": "The DFT code and BoltzTraP2 26.3.1", "known_error": "We have no test on magnets, whose masses depend strongly on the functional."}, "notes": ["A carrier's mass is the harmonic mean over directions.", "The distance to the next band is the least at one k-point, among the states within 0.1 eV of the edge.", "A density-of-states mass is that of one band with both spins which would hold as many carriers.", "The moments are held in their order, which a real crystal may have lost at 300 K. Another order, even of nearly the same energy, can halve or double a heavy mass.", "Coordinates of k are in the reciprocal axes of the conventional cell.", "The remaining notes are on the crystal's structure and ground state.", "r²SCAN can choose the wrong magnetic order, or give one to a crystal that really has none."], "caution": "Some of these results are doubtful; see the notes after them.", "structure": {"cell": {"a": 17.712, "b": 3.488, "c": 8.46, "beta": 106.18}, "sites": [["Na", "2a", 0, 0, 0], ["V", "2a", 0.1349, 0, 0.4676], ["V", "2a", 0.191, 0, 0.8474], ["V", "2a", 0.4748, 0, 0.5054], ["V", "2a", 0.7689, 0, 0.1481], ["V", "2a", 0.8336, 0, 0.528], ["S", "2a", 0.0576, 0, 0.6551], ["S", "2a", 0.2455, 0, 0.344], ["S", "2a", 0.3176, 0, 0.0107], ["S", "2a", 0.4026, 0, 0.7015], ["S", "2a", 0.5593, 0, 0.3074], ["S", "2a", 0.6418, 0, 0.9858], ["S", "2a", 0.7206, 0, 0.656], ["S", "2a", 0.9045, 0, 0.3372]], "relaxed_in": "r²SCAN", "starting_structure": "a calculated one from the Alexandria database"}, "values": {"electron_mass_mₑ": 1.8, "electron_masses_by_direction_mₑ": {"at 5° from the normal to the ab plane": 0.89, "at 5° from a": 2.1, "along b": 9.2}, "electron_density_of_states_mass_mₑ": 1.4, "effective_density_of_conduction_states_at_300_K_per_cm3": 4.1e+19, "conduction_bottom_at": "zone-boundary point k = (1, 0, 0)", "distance_to_the_next_conduction_band_of_its_spin_eV": 0.24, "distance_to_the_conduction_bottom_of_the_other_spin_eV": 0.26, "hole_mass_mₑ": 2.2, "hole_masses_by_direction_mₑ": {"along b": 1.6, "at 12° from [10−1]": 2.5, "at 28° from [101]": 3.0}, "hole_density_of_states_mass_mₑ": 2.6, "effective_density_of_valence_states_at_300_K_per_cm3": 1e+20, "valence_top_at": "near k = (0.69, 0, 0.26)", "distance_to_the_next_valence_band_of_its_spin_eV": 0.02, "distance_to_the_valence_top_of_the_other_spin_eV": 0.03}, "ground_state": {"method": "r²SCAN", "program": "dft", "energy_above_hull_meV_per_atom": 14, "magnetic_order": "ferrimagnetic"}, "notes_on_the_results": {"notes": ["HSE06 puts the valence top at zone-boundary point k = (1, 0, 0), so the holes' masses may differ from these.", "The gap of these bands, 0.33 eV, is well under HSE06's, 1.28, but HSE06 can overstate the gaps of such compounds, so either may be the nearer.", "The real crystal may be a metal, without these band edges.", "The remaining notes are on the crystal's structure and ground state.", "The crystal's relaxation began in space group C2/m with 14 atoms in the primitive cell, and didn't keep that symmetry.", "Against the structure on which the magnetic orders were first compared, the lowest one's relaxation strains the crystal by up to 1.5% and shifts atoms by up to 0.32 Å.", "Without a U, the gap in r²SCAN of a compound with moments on an open d shell can be several times too narrow."]}, "run_times": {"this_property": ["r²SCAN single point with band energies, 6 runs (14 atoms, 192 k-points, spin-polarised): from 30 s (bands at 64 k-points) to 70 s (bands at 273 k-points) on 16 vCPUs, summing to 4.9 min.", "BoltzTraP2, band interpolation and Boltzmann transport (14 atoms, 11 bands, 562 irreducible k-points): 11 s on 4 vCPUs (AMD EPYC).", "Together these used 79 vCPU-minutes."]}}